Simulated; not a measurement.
{"formula": "Sr5Sn2P6", "space_group": "Pbam", "property": "effective masses", "method": {"name": "r²SCAN+rVV10 without spin–orbit coupling or phonons, as the bare bands' conductivity masses, averaged over each edge's carriers at 300 K", "program": "The DFT code and BoltzTraP2 26.3.1", "known_error": "In our tests against HSE06 with spin–orbit coupling, r²SCAN's mean masses were 8% off for the electrons of 12 semiconductors and 13% off for the holes of nine, which were mostly too light."}, "notes": ["A carrier's mass is the harmonic mean over directions.", "The distance to the next band is the least at one k-point, among the states within 0.1 eV of the edge.", "Spin–orbit coupling splits a degenerate valence top, and can make the holes' density-of-states mass lighter.", "Coordinates of k are in the reciprocal axes of the conventional cell."], "caution": "The crystal's structure or ground state is in some doubt; see the notes after the results.", "structure": {"cell": {"a": 12.171, "b": 13.851, "c": 4.128}, "sites": [["Sr", "2a", 0, 0, 0], ["Sr", "4g", 0.119, 0.2399, 0], ["Sr", "4g", 0.1266, 0.5698, 0], ["Sn", "4h", 0.2158, 0.8963, 0.5], ["P", "4g", 0.1349, 0.8069, 0], ["P", "4h", 0.0789, 0.3953, 0.5], ["P", "4h", 0.1711, 0.0748, 0.5]], "relaxed_in": "r²SCAN+rVV10", "starting_structure": "a calculated one from the Materials Project"}, "values": {"electron_mass_mₑ": 0.25, "electron_masses_by_direction_mₑ": {"along c": 0.15, "along b": 0.35, "along a": 0.44}, "electron_density_of_states_mass_mₑ": 0.25, "effective_density_of_conduction_states_at_300_K_per_cm3": 3.2e+18, "conduction_bottom_at": "Γ", "distance_to_the_next_conduction_band_eV": 0.29, "hole_mass_mₑ": 0.58, "hole_masses_by_direction_mₑ": {"along c": 0.22, "along b": 2.4, "along a": 6.3}, "hole_density_of_states_mass_mₑ": 2.2, "effective_density_of_valence_states_at_300_K_per_cm3": 7.9e+19, "valence_top_at": "zone-boundary point k = (0, 0.5, 0)", "distance_to_the_next_valence_band_eV": 0.0}, "ground_state": {"method": "r²SCAN+rVV10", "program": "dft", "energy_above_hull_meV_per_atom": 0, "magnetic_order": "none"}, "notes_on_the_results": {"notes": ["Two bands meet at the valence top.", "The remaining notes are on the crystal's structure and ground state.", "At its size, the gap in r²SCAN+rVV10 is typically 20 to 40% too narrow, by our tests, and can be under half the real one."]}, "run_times": {"this_property": ["r²SCAN+rVV10 single point with band energies, 7 runs (26 atoms, 40 k-points): from 12 s (bands at 1 k-point) to 60 s (bands at 320 k-points) on 16 vCPUs (AMD EPYC), summing to 4.4 min.", "BoltzTraP2, band interpolation and Boltzmann transport (26 atoms, 8 bands, 609 irreducible k-points): 10 s on 4 vCPUs (AMD EPYC).", "Together these used 71 vCPU-minutes."]}}